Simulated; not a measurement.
{"formula": "Cd5(BO3)3Cl", "space_group": "Cm", "property": "electric field gradients and quadrupole couplings", "method": {"name": "r²SCAN", "program": "dft", "known_error": "In our tests on 74 crystals, 83 quadrupole couplings of various elements lay typically 10% from the measured ones, and within 25% four times in five, though small ones can be far off."}, "notes": ["The gradients are for atoms at rest. Vzz is the tensor's principal value of largest size. A coupling is the size of eQVzz/h, for the isotope's tabulated quadrupole moment Q (Stone, IAEA, INDC(NDS)-0833, 2021). A site's number counts its element's sites in the structure's order.", "The remaining notes are on the crystal's structure and ground state.", "The gap of an oxide of Zn, Cd, In or tetravalent Sn in r²SCAN is often half the real one."], "caution": "Some of these results are doubtful; see the notes after them.", "values": {"sites": {"Cd1": {"Vzz_1e21_V_per_m2": -5.11, "asymmetry": 0.06}, "Cd2": {"Vzz_1e21_V_per_m2": 4.73, "asymmetry": 0.48}, "Cd3": {"Vzz_1e21_V_per_m2": 3.86, "asymmetry": 0.8}, "B1": {"Vzz_1e21_V_per_m2": 2.76, "asymmetry": 0.11, "isotope": "11B", "quadrupole_coupling_size_MHz": 2.71, "highest_NQR_line_MHz": 1.36}, "B2": {"Vzz_1e21_V_per_m2": 2.75, "asymmetry": 0.04, "isotope": "11B", "quadrupole_coupling_size_MHz": 2.7, "highest_NQR_line_MHz": 1.35}, "O1": {"Vzz_1e21_V_per_m2": -8.14, "asymmetry": 0.28, "isotope": "17O", "quadrupole_coupling_size_MHz": 5.04, "highest_NQR_line_MHz": 1.49}, "O2": {"Vzz_1e21_V_per_m2": -4.73, "asymmetry": 0.94, "isotope": "17O", "quadrupole_coupling_size_MHz": 2.93, "highest_NQR_line_MHz": 0.781}, "O3": {"Vzz_1e21_V_per_m2": -7.49, "asymmetry": 0.41, "isotope": "17O", "quadrupole_coupling_size_MHz": 4.63, "highest_NQR_line_MHz": 1.35}, "O4": {"Vzz_1e21_V_per_m2": -5.27, "asymmetry": 0.88, "isotope": "17O", "quadrupole_coupling_size_MHz": 3.26, "highest_NQR_line_MHz": 0.88}, "O5": {"Vzz_1e21_V_per_m2": -5.1, "asymmetry": 0.71, "isotope": "17O", "quadrupole_coupling_size_MHz": 3.16, "highest_NQR_line_MHz": 0.877}, "Cl": {"Vzz_1e21_V_per_m2": 4.62, "asymmetry": 0.52, "Vzz_axis": "at 48° to its shortest bond (to Cd)", "isotope": "35Cl", "quadrupole_coupling_size_MHz": 9.13, "highest_NQR_line_MHz": 4.76}}}, "structure": {"cell": {"a": 8.208, "b": 16.065, "c": 3.487, "beta": 99.17}, "sites": [["Cd", "2a", 0, 0, 0], ["Cd", "4b", 0.0722, 0.3716, 0.2532], ["Cd", "4b", 0.1982, 0.1755, 0.6018], ["B", "2a", 0.332, 0, 0.6603], ["B", "4b", 0.3796, 0.3012, 0.0217], ["O", "2a", 0.1619, 0, 0.564], ["O", "4b", 0.0181, 0.1479, 0.0365], ["O", "4b", 0.2271, 0.3202, 0.8112], ["O", "4b", 0.3892, 0.2278, 0.2287], ["O", "4b", 0.4101, 0.076, 0.7047], ["Cl", "2a", 0.7615, 0, 0.3975]], "relaxed_in": "r²SCAN", "starting_structure": "a measured one from the Crystallography Open Database"}, "ground_state": {"method": "r²SCAN", "program": "dft", "energy_above_hull_meV_per_atom": 4, "magnetic_order": "none"}, "notes_on_the_results": {"notes": ["By Löwdin's projections, Cl's p orbital along the axis of Vzz holds 1.86 electrons, and the two across it 1.90 each on average. These counts move charge from anions to cations, so they compare only between sites with like neighbours, and to about 0.03 electron. In our tests an imbalance of under 0.2 electron followed the gradient poorly.", "Where the asymmetry is near 1, Vzz's sign and axis say little."]}, "run_times": {"this_property": ["r²SCAN single point with electric field gradients (18 atoms, 180 k-points): 13 s on 16 vCPUs (AMD EPYC).", "r²SCAN single point (18 atoms, 180 k-points): 18 s on 16 vCPUs (AMD EPYC).", "Together these used 8.3 vCPU-minutes."]}}